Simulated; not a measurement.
{"formula": "La2Pt3", "space_group": "Cmce", "property": "plasma frequency and Fermi velocity", "method": {"name": "r²SCAN", "program": "The DFT code and BoltzTraP2 26.3.1", "known_error": "In our tests on 28 metals, its plasma frequencies missed the measured ones by 13% in the median and were mostly too high, most of all in the magnets Fe and FeSn, at 1.7 and 2.6 times the measured."}, "notes": ["BoltzTraP2 interpolated the bands from 1099 irreducible k-points. The sums over the Fermi surface are at 300 K, without spin–orbit coupling. The plasma frequency is Drude's, unscreened. All electrons are taken to have one mean free path λ, which isn't calculated. Correlations that make electrons heavier are left out."], "structure": {"cell": {"a": 5.598, "b": 9.366, "c": 8.653}, "sites": [["La", "8f", 0, 0.1577, 0.4065], ["Pt", "4a", 0, 0, 0], ["Pt", "8e", 0.25, 0.4034, 0.25]], "relaxed_in": "r²SCAN", "starting_structure": "a calculated one from the Alexandria database"}, "values": {"plasma_frequency_eV": 2.17, "rms_fermi_velocity_1e5_m_per_s": 2.99, "resistivity_times_mean_free_path_1e-16_ohm_m2": 34.9, "lowest_plasma_frequency_eV": 1.92, "highest_plasma_frequency_eV": 2.54, "resistivity_times_mean_free_path_along_best_axis_1e-16_ohm_m2": 25.6, "resistivity_times_mean_free_path_along_worst_axis_1e-16_ohm_m2": 43.0}, "ground_state": {"method": "r²SCAN", "program": "dft", "energy_above_hull_meV_per_atom": 40, "magnetic_order": "none"}, "notes_on_the_results": {"notes": ["The plasma frequency is 2.54 eV along c, 2.00 along a and 1.92 along b, with a root mean square of 2.17. On their own k-mesh, these sums have 0.46 states per eV and atom at the Fermi level.", "The resistivity times λ is 25.6 × 10⁻¹⁶ Ω m² along c, 42.4 along a and 43.0 along b, with a harmonic mean of 34.9."]}, "run_times": {"this_property": ["r²SCAN single point with band energies, 8 runs (10 atoms, 180 k-points): from 11 s (bands at 78 k-points) to 47 s (bands at 549 k-points) on 16 vCPUs (AMD EPYC), summing to 3.9 min.", "BoltzTraP2, band interpolation and Boltzmann transport, 4 runs (10 atoms, 7 bands): from 3 s (78 irreducible k-points) to 7 s (1,099 irreducible k-points) on 4 vCPUs (Intel Xeon), summing to 16 s.", "Together these used 63 vCPU-minutes."]}}